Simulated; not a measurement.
{"formula": "SrLaZnRuO6", "space_group": "Pc", "property": "magnetic ground state among collinear orders", "method": {"name": "r²SCAN", "program": "dft", "known_error": "On insulators without a U in our tests, it told rightly whether a magnet has a net moment or is an antiferromagnet in 124 of 135, missed measured ordered moments by 0.4 μB on average, and gave an order to 9 of 22 that really have none. Its competing phases and elements may have used one too. Put on one zero, their energies agreed within 0.13 meV per atom in nine of ten, but about one magnetic run in fifty ended in another state."}, "notes": ["The moments are spins alone, and a site's is that within a sphere whose radius is about 0.4 of its atom's shortest bond. That holds only a third to three quarters of a 4d or 5d ion's spin.", "A label such as O1 counts that element's sites, in the structure's order."], "caution": "Some of these results are doubtful; see the notes after them.", "structure": {"cell": {"a": 5.588, "b": 5.617, "c": 9.661, "beta": 125.26}, "sites": [["Sr", "2a", 0, 0.2193, 0], ["La", "2a", 0.4882, 0.2883, 0.5012], ["Zn", "2a", 0.7449, 0.2446, 0.2506], ["Ru", "2a", 0.2448, 0.2488, 0.75], ["O", "2a", 0.0073, 0.4623, 0.7838], ["O", "2a", 0.0833, 0.0323, 0.2892], ["O", "2a", 0.42, 0.4791, 0.2128], ["O", "2a", 0.4849, 0.0457, 0.7101], ["O", "2a", 0.5497, 0.2673, 0.9919], ["O", "2a", 0.9237, 0.2389, 0.5072]], "relaxed_in": "r²SCAN", "starting_structure": "a calculated one from the Materials Project"}, "values": {"magnetic_order": "antiferromagnetic", "kind_of_order_is_decided_in_this_method": true, "net_moment_μB_per_formula_unit": 0.0, "site_moments_μB": {"Ru": [1.55, -1.55], "O1": [0.13, -0.13], "O2": [0.11, -0.11], "O3": [0.11, -0.11], "O4": [0.12, -0.12], "O5": [0.13, -0.13], "O6": [0.11, -0.11]}, "list_of_orders": [{"order": "the ground state's order (spins opposed in 3/5 of the Ru–Ru pairs at 5.59 Å and all at 5.62 Å)", "energy_meV_per_magnetic_atom": -17.4}, {"order": "spins opposed in 2/5 of the Ru–Ru pairs at 5.59 Å and all at 5.62 Å", "energy_meV_per_magnetic_atom": -15.7}, {"order": "spins opposed in 4/5 of the Ru–Ru pairs at 5.59 Å and none at 5.62 Å", "energy_meV_per_magnetic_atom": -15.1}, {"order": "spins opposed in 3/5 of the Ru–Ru pairs at 5.59 Å and none at 5.62 Å", "energy_meV_per_magnetic_atom": -11.7}, {"order": "parallel spins", "energy_meV_per_magnetic_atom": 0}]}, "ground_state": {"method": "r²SCAN", "program": "dft", "energy_above_hull_meV_per_atom": 0}, "notes_on_the_results": {"notes": ["By their coarse meshes of k-points, the list's energies can be several meV off.", "Spins are opposed in 3/5 of the Ru–Ru pairs at 5.59 Å and in all at 5.62 Å. The spins form (110) layers 1.8 Å apart, two up and two down.", "This is the lowest state found from 13 collinear starts. The list's distances and energies, per Ru, are from rougher runs with fewer k-points, on the structure relaxed from parallel spins. With the full k-points, and relaxed only where that promised a gain, this state lies 17.0 meV per Ru below parallel spins. Relaxing this order promised next to no gain, so its structure is the one to which the parallel start relaxed. The list leaves out further states, from −7.9 up.", "Without a U, the gap in r²SCAN of a compound with moments on an open d shell can be several times too narrow.", "The ground state leaves out spin–orbit coupling, which is strong on Ru, and can change or remove the moments, and with them the order and any gap."]}}